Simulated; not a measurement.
{"formula": "CsCu2Br3", "space_group": "Cmcm", "property": "vacancy", "of": {"defect": "Br vacancy", "site": ["Br", "4c", 0, 0.6316, 0.25], "charge": 0}, "method": {"name": "r²SCAN+rVV10 supercell, relaxed in a fixed cell", "program": "dft", "known_error": "In 25 pure metals the vacancy's energy was 0.3 eV from the measured one on average and up to 1.1 eV off, and five vacancies other than O's in compounds with a gap were 0.2 to 1.1 eV too low; no alloy or metallic compound was checked, and of magnetic compounds only two oxides, whose O vacancies were 0.3 and 0.9 eV too high."}, "notes": ["It is in a supercell of 72 atoms that repeats every 11.5 Å.", "In the compound the chemical potential of Br is at most its element's, and wherever it is lower, the vacancy costs less by as much.", "Only the neutral defect was calculated, though in a crystal with a gap a charged one may cost less.", "An element's sites are numbered in the order in which the structure lists them.", "The remaining notes are on the crystal's structure and ground state.", "r²SCAN binds monovalent Cu in halides too weakly against divalent Cu and the metal, by 0.3 to 0.5 eV for each Cu atom in our tests against measurement. So it makes the real CuCl, CuBr and CuI unstable, and halides with less Cu too stable.", "r²SCAN+rVV10 puts Cu's and Ag's filled d levels too high, so such a compound's gap is typically 1 to 2 eV too narrow, and can close."], "caution": "The crystal's structure or ground state is in some doubt; see the notes after the results.", "values": {"formation_energy_with_its_atom_put_in_its_element_eV": 2.67, "the_same_with_no_atom_moved_eV": 3.14, "element_as": "solid Br₂ (space group Cmce)", "change_of_net_moment_muB": 1.0}, "structure": {"cell": {"a": 9.556, "b": 12.222, "c": 5.733}, "sites": [["Cs", "4c", 0, 0.1679, 0.25], ["Cu", "8e", 0.365, 0, 0], ["Br", "4c", 0, 0.6316, 0.25], ["Br", "8g", 0.2201, 0.8839, 0.25]], "relaxed_in": "r²SCAN+rVV10", "starting_structure": "a measured one from the Crystallography Open Database"}, "ground_state": {"method": "r²SCAN+rVV10", "program": "dft", "energy_above_hull_meV_per_atom": 1, "magnetic_order": "none"}, "notes_on_the_results": {"notes": ["Of the sites that DFT relaxed, the cheapest is Br1.", "Relaxing moves the nearest atoms: 4 Cu by 0.19 Å inwards. The distances that shorten by 0.4 Å or more, to under 3.6 Å, are 2 Cu–Cu from 2.87 to 2.39 Å and 2 Cu–Cu from 3.86 to 3.39 Å.", "The crystal's gap in r²SCAN+rVV10 is 1.88 eV, and the vacancy leaves 1.0 empty states in it, about 0.6 eV above the valence band. Its filled levels lie up to about 0.2 eV above the valence band, so any electrons that it frees lie there or lower.", "The vacancy is set against the supercell relaxed without it, which lies 0.11 eV under the undistorted crystal. A learned potential (PET-OMat) gave DFT its first guesses. It finds the crystal itself ready to distort, as DFT does, so it didn't look for other minima, and one may be lower. Also relaxed: Br2 from the undistorted crystal, 0.67 eV higher (its largest move is Cu's 0.32 Å, its shortest new contact is Cu–Cu at 2.36 Å and its highest filled level lies about 0.6 eV above the valence band); Br2 from its first guess, 0.69 eV higher (its largest move is Cu's 0.95 Å, its shortest new contact is Cu–Cu at 2.44 Å and its highest filled level lies about 1.6 eV above the valence band).", "The remaining notes are on the crystal's structure and ground state.", "Its volume ends 5% smaller than in the measured structure from which it began, which is beyond the usual error."]}, "run_times": {"this_property": ["The learned potential PET-OMat, relaxations of a supercell with a vacancy (71 atoms, 2 defect positions): 1.7 min on 16 vCPUs (AMD EPYC).", "r²SCAN+rVV10 relaxation in a fixed cell, 6 runs (6 k-points): from 37 s (71 atoms, 5 steps) to 2.2 min (71 atoms, spin-polarised, 9 steps) on 16 vCPUs (AMD EPYC), summing to 6.7 min.", "r²SCAN+rVV10 single point, 10 runs: from 29 s (71 atoms, 6 k-points) to 79 s (71 atoms, 15 k-points, spin-polarised) on 16 vCPUs (AMD EPYC), summing to 9.2 min.", "r²SCAN+rVV10 single point, 2 runs (12 atoms): 9 s (36 k-points) and 15 s (90 k-points) on 4 vCPUs (AMD EPYC).", "Together these used 4.7 vCPU-hours.", "Its runs, timed or not, include those on the perfect crystal, but not any shared ones behind its element's energy."]}}